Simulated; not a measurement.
{"formula": "AgNiO2", "space_group": "P6_3/mmc", "property": "orbital make-up of the electronic states", "method": {"name": "r²SCAN+U (U = 2.4 eV on Ni), with Löwdin's projections of the states", "program": "our DFT code", "known_error": "In our tests on eleven compounds of Cr to Ni, VASP's U, which acts on other orbitals than our DFT code's, gave the d states 1 to 9 points more of the valence edge, in one made the lowest empty state another band's, and moved the d states' centre up by up to 0.4 eV and the anion's p down by up to 0.6 in the five where those were compared, while another choice of orbitals often changes a share by 10 to 60% of itself."}, "notes": ["Our DFT code projects the states on free atoms' orbitals, made orthogonal by Löwdin's method, and our own script averages over energy, so counts and shares are approximate.", "A shell's centre is the mean energy of the middle 80% of its filled states, over all its element's atoms, and its marks are the means around their 10% and 90% points. Its count includes its share of the bonds, so a formally empty shell has one too.", "What a shell has below the lowest energy that is counted, as in the 2s bands of N, O and F, is left out, so its count can be short.", "Energies are from the Fermi level, and states are counted down to −12 eV. A shell may have gaps between its marks, so its centre is a mean and needn't be a level. Weight in a distant band can pull a mark far out, and the centre too.", "The U lowers the filled states of the shell that it acts on and raises the empty ones, so these figures depend on its size.", "Densities of states are of both spins, and are converged to about 5%, except beside narrow peaks and in dips. Those at the Fermi level are averaged over about 0.1 eV, so beside a steep edge they take in its tail.", "The rest of the states lies in shells that aren't named, such as most elements' outer s, or in no orbital, as between the atoms. Most metals' empty p shells aren't projected on, so their neighbours' counts and shares take in part of that weight.", "The remaining notes are on the crystal's structure and ground state.", "r²SCAN+U can choose the wrong magnetic order, or give one to a crystal that really has none."], "caution": "The crystal's structure or ground state is in some doubt; see the notes after the results.", "values": {"filled_shells": {"Ag 4d": {"electrons_per_atom": 9.6, "centre_eV": -3.98, "lower_mark_eV": -5.7, "upper_mark_eV": -2.2}, "Ni 3d": {"electrons_per_atom": 8.1, "centre_eV": -3.51, "lower_mark_eV": -6.2, "upper_mark_eV": -1.7}, "O 2p": {"electrons_per_atom": 5.0, "centre_eV": -4.01, "lower_mark_eV": -6.6, "upper_mark_eV": -1.3}}, "states_at_the_fermi_level_per_eV_per_atom": 0.33, "mean_states_per_eV_per_atom_in_ranges_from_the_fermi_level": {"−1.5 to 0 eV": 0.39, "−0.3 to 0 eV": 0.32, "0 to 0.3 eV": 0.45, "0 to 1.5 eV": 0.17}, "shares_at_the_fermi_level_percent": {"O 2p": 58, "Ni 3d": 26, "Ag 4d": 10, "the rest": 6}, "states_at_the_fermi_level_per_eV_per_atom_of_its_element": {"Ag 4d": 0.13, "Ni 3d": 0.34, "O 2p": 0.39}}, "structure": {"cell": {"a": 2.947, "c": 12.201}, "sites": [["Ag", "2c", "1/3", "2/3", 0.25], ["Ni", "2a", 0, 0, 0], ["O", "4f", "1/3", "2/3", 0.0815]], "relaxed_in": "r²SCAN+U (U = 2.4 eV on Ni)", "starting_structure": "a calculated one from the Materials Project"}, "ground_state": {"method": "r²SCAN+U", "program": "our DFT code", "energy_above_hull_meV_per_atom": 0, "magnetic_order": "ferromagnetic"}, "notes_on_the_results": {"notes": ["Within 1.5 eV of the Fermi level the density of states, per eV and atom and averaged over about 0.1 eV, is highest (0.80) at the lower end of that range. Within 1.5 eV of the Fermi level it is lowest (0.000) at +1.30 eV.", "The remaining notes are on the crystal's structure and ground state.", "The electrons with a U may settle in several states, and this is the lowest that a search found in this cell.", "The crystal comes out as a metal with its U, which suits insulators: a U favours moments, and an order of charges or orbitals that would open a gap can be missed."]}, "run_times": {"this_property": ["Our DFT code, r²SCAN+U single point with density of states (8 atoms, 588 k-points, 4,056-point k-mesh for the density of states, spin-polarised): 19 s on 16 vCPUs (AMD EPYC)."]}}